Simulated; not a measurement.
{"formula": "Ta", "space_group": "P-42_1m", "property": "surface energy and work function", "of": {"face": "(1 1 0)", "termination": "2 Ta, with 2 Ta at 0.32 Å and 4 Ta at 0.53 Å beneath it as cut"}, "method": {"name": "r²SCAN on a slab", "program": "dft", "known_error": "In our r²SCAN tests, work functions were 0.2 eV too low on average and up to 0.7 (37 faces of 16 crystals), and five elements' mean surface energies within 21% of measurement; compounds' are untested."}, "notes": ["The surface stress is rough: in our test on one face of a metal, it went from 0.8 to 1.9 N/m with the mesh and the thickness.", "The cut breaks 52.2 Ta–Ta (2.71 to 3.37 Å) bonds per nm², for the two new faces together.", "The slab is bare and stoichiometric. A learned potential (PET-OMat) chose its cut and starting positions, from which r²SCAN relaxed it. A reconstruction may have been missed, and no other thickness was tried.", "The values leave out spin–orbit coupling."], "structure": {"cell": {"a": 10.212, "c": 5.303}, "sites": [["Ta", "2c", 0, 0.5, 0.2526], ["Ta", "4e", 0.1051, 0.6051, 0.7532], ["Ta", "4e", 0.3187, 0.8187, 0.0003], ["Ta", "4e", 0.3188, 0.8188, 0.4987], ["Ta", "8f", 0.0345, 0.8717, 0.7524], ["Ta", "8f", 0.0674, 0.7607, 0.2523]], "relaxed_in": "r²SCAN", "starting_structure": "a measured one from the Crystallography Open Database", "slab": {"atoms": 60, "thickness_A": 14.4, "surface_cell": {"a": 5.3, "b": 14.44, "gamma": 90.0}}}, "values": {"surface_energy_J_per_m2": 2.77, "work_function_eV": 4.2, "tensile_surface_stress_averaged_over_directions_N_per_m": 3.1, "outer_atoms_move_out_from_slab_middle_A": {"Ta": -0.22}}, "measured": ["Measured on Ta (Im-3m): mean surface energy 2.5 J/m² (solid-vapor, at the melting point).", "Measured on Ta (Im-3m): mean surface energy 2.5 J/m² (solid at melting point).", "Measured on Ta (phase not stated): work function 4.8 eV (single crystal, (110) face, clean surface).", "Measured on Ta (bcc, Im-3m): work function 4.8 eV ((110) face)."], "ground_state": {"method": "r²SCAN", "program": "dft", "energy_above_hull_meV_per_atom": 0, "magnetic_order": "none"}, "notes_on_the_results": {"notes": ["The remaining notes are on the crystal's structure and ground state.", "The crystal's structure is within 0.1 Å of space group P4_2/mnm."]}, "run_times": {"this_property": ["The learned potential PET-OMat, first guess at the structure, which DFT may not use (30 atoms): 11 s on 4 vCPUs (AMD EPYC).", "The learned potential PET-OMat, screening and relaxations of candidate slabs, 4 runs: from 36 s (at most 112 atoms, 1 face) to 1.9 min (at most 112 atoms, 8 faces) on 16 vCPUs (Intel Xeon), summing to 5.0 min.", "r²SCAN relaxation in a fixed cell, 4 runs (60 atoms, cell with vacuum): from 82 s (16 k-points, 7 steps) to 3.4 min (28 k-points, 7 steps) on 16 vCPUs (AMD EPYC), summing to 9.0 min.", "r²SCAN single point, 7 runs: from 62 s (60 atoms, 36 k-points, cell with vacuum) to 2.9 min (60 atoms, 66 k-points, cell with vacuum) on 16 vCPUs (AMD EPYC), summing to 12 min.", "Together these used 6.8 vCPU-hours.", "These runs were for 4 cuts of its faces together."]}}